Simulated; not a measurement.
{"formula": "TiIrP", "space_group": "Pnma", "property": "surface energy and work function", "of": {"face": "(1 0 0)", "termination": "Ti, with Ir at 0.75 Å beneath it as cut"}, "method": {"name": "r²SCAN on a slab", "program": "dft", "known_error": "In our r²SCAN tests, work functions were 0.2 eV too low on average and up to 0.7 (37 faces of 16 crystals), and five elements' mean surface energies within 21% of measurement; compounds' are untested."}, "notes": ["The surface stress is rough: in our test on one face of a metal, it went from 0.8 to 1.9 N/m with the mesh and the thickness.", "The cut breaks 22.6 Ti–Ir (2.84 to 2.93 Å), 15.1 Ti–P (2.59 Å), 15.1 Ti–Ti (3.11 to 3.32 Å), 7.5 Ir–Ir (2.77 Å) and 7.5 Ir–P (2.47 Å) bonds per nm², for the two new faces together.", "The slab is bare and stoichiometric. A learned potential (PET-OMat) chose its cut and starting positions, from which r²SCAN relaxed it. A reconstruction may have been missed, and no other thickness was tried.", "The values leave out spin–orbit coupling."], "values": {"surface_energy_J_per_m2": 2.28, "work_function_eV": 3.3, "tensile_surface_stress_averaged_over_directions_N_per_m": -2.0, "outer_atoms_move_out_from_slab_middle_A": {"Ti": -0.34}}, "structure": {"cell": {"a": 6.268, "b": 3.716, "c": 7.133}, "sites": [["Ti", "4c", 0.0265, 0.25, 0.1728], ["Ir", "4c", 0.1458, 0.25, 0.566], ["P", "4c", 0.2565, 0.25, 0.8769]], "relaxed_in": "r²SCAN", "starting_structure": "a calculated one, made by putting other elements into a structure from the Materials Project or the Crystallography Open Database and relaxing it with the learned potential PET-OMat", "slab": {"atoms": 24, "thickness_A": 12.5, "surface_cell": {"a": 3.72, "b": 7.13, "gamma": 90.0}}}, "ground_state": {"method": "r²SCAN", "program": "dft", "energy_above_hull_meV_per_atom": 0, "magnetic_order": "none"}, "run_times": {"this_property": ["The learned potential PET-OMat, first guess at the structure, which DFT may not use (12 atoms): 12 s on 4 vCPUs (AMD EPYC).", "The learned potential PET-OMat, screening and relaxations of candidate slabs, 3 runs (at most 112 atoms): from 42 s (1 face) to 3.5 min (13 faces) on 16 vCPUs, summing to 5.0 min.", "r²SCAN relaxation in a fixed cell, 4 runs (cell with vacuum): from 38 s (24 atoms, 60 k-points, 5 steps) to 2.0 min (60 atoms, 24 k-points, 6 steps) on 16 vCPUs, summing to 4.7 min.", "r²SCAN single point, 7 runs: from 21 s (12 atoms, 1,350 k-points) to 2.7 min (60 atoms, 48 k-points, cell with vacuum) on 16 vCPUs (Intel Xeon), summing to 6.4 min.", "Together these used 4.3 vCPU-hours.", "These runs were for 4 cuts of its faces together."]}}